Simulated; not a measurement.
{"formula": "C13H15ClO7", "space_group": "P1", "property": "electric field gradients and quadrupole couplings", "method": {"name": "r²SCAN+rVV10", "program": "dft", "known_error": "In our tests on 74 crystals, 83 quadrupole couplings of various elements lay typically 10% from the measured ones, and within 25% four times in five, though small ones can be far off."}, "notes": ["The gradients are for atoms at rest. Vzz is the tensor's principal value of largest size. A coupling is the size of eQVzz/h, for the isotope's tabulated quadrupole moment Q (Stone, IAEA, INDC(NDS)-0833, 2021). A site's number counts its element's sites in the structure's order.", "Our tests had no ²H. Where water or a CH₃, NH₃ or NH₄ group turns, a measured coupling is an average, and can be far smaller.", "The remaining notes are on the crystal's structure and ground state.", "In a crystal of molecules, the gap in r²SCAN+rVV10 was typically 35 to 45% narrower than by G₀W₀ in our tests."], "caution": "Some of these results are doubtful; see the notes after them.", "values": {"sites": {"C1": {"Vzz_1e21_V_per_m2": -0.95, "asymmetry": 0.89}, "C2": {"Vzz_1e21_V_per_m2": -3.33, "asymmetry": 0.12}, "C3": {"Vzz_1e21_V_per_m2": -3.4, "asymmetry": 0.45}, "C4": {"Vzz_1e21_V_per_m2": 4.55, "asymmetry": 0.04}, "C5": {"Vzz_1e21_V_per_m2": -2.42, "asymmetry": 0.72}, "C6": {"Vzz_1e21_V_per_m2": -3.08, "asymmetry": 0.29}, "C7": {"Vzz_1e21_V_per_m2": 1.84, "asymmetry": 0.31}, "C8": {"Vzz_1e21_V_per_m2": 2.2, "asymmetry": 0.15}, "C9": {"Vzz_1e21_V_per_m2": 0.84, "asymmetry": 0.32}, "C10": {"Vzz_1e21_V_per_m2": 4.77, "asymmetry": 0.16}, "C11": {"Vzz_1e21_V_per_m2": 3.42, "asymmetry": 0.4}, "C12": {"Vzz_1e21_V_per_m2": -3.67, "asymmetry": 0.68}, "C13": {"Vzz_1e21_V_per_m2": -0.61, "asymmetry": 0.27}, "H1": {"Vzz_1e21_V_per_m2": 2.69, "asymmetry": 0.05, "isotope": "2H", "quadrupole_coupling_size_MHz": 0.186, "highest_NQR_line_MHz": 0.142}, "H2": {"Vzz_1e21_V_per_m2": 2.65, "asymmetry": 0.09, "isotope": "2H", "quadrupole_coupling_size_MHz": 0.183, "highest_NQR_line_MHz": 0.141}, "H3": {"Vzz_1e21_V_per_m2": 3.53, "asymmetry": 0.12, "isotope": "2H", "quadrupole_coupling_size_MHz": 0.244, "highest_NQR_line_MHz": 0.19}, "H4": {"Vzz_1e21_V_per_m2": 2.65, "asymmetry": 0.04, "isotope": "2H", "quadrupole_coupling_size_MHz": 0.183, "highest_NQR_line_MHz": 0.139}, "H5": {"Vzz_1e21_V_per_m2": 2.6, "asymmetry": 0.22, "isotope": "2H", "quadrupole_coupling_size_MHz": 0.179, "highest_NQR_line_MHz": 0.145}, "H6": {"Vzz_1e21_V_per_m2": 3.71, "asymmetry": 0.13, "isotope": "2H", "quadrupole_coupling_size_MHz": 0.257, "highest_NQR_line_MHz": 0.201}, "H7": {"Vzz_1e21_V_per_m2": 3.25, "asymmetry": 0.13, "isotope": "2H", "quadrupole_coupling_size_MHz": 0.225, "highest_NQR_line_MHz": 0.175}, "H8": {"Vzz_1e21_V_per_m2": 2.81, "asymmetry": 0.1, "isotope": "2H", "quadrupole_coupling_size_MHz": 0.194, "highest_NQR_line_MHz": 0.15}, "H9": {"Vzz_1e21_V_per_m2": 2.67, "asymmetry": 0.08, "isotope": "2H", "quadrupole_coupling_size_MHz": 0.185, "highest_NQR_line_MHz": 0.142}, "H10": {"Vzz_1e21_V_per_m2": 3.0, "asymmetry": 0.18, "isotope": "2H", "quadrupole_coupling_size_MHz": 0.207, "highest_NQR_line_MHz": 0.165}, "H11": {"Vzz_1e21_V_per_m2": 2.87, "asymmetry": 0.07, "isotope": "2H", "quadrupole_coupling_size_MHz": 0.199, "highest_NQR_line_MHz": 0.152}, "H12": {"Vzz_1e21_V_per_m2": 2.66, "asymmetry": 0.07, "isotope": "2H", "quadrupole_coupling_size_MHz": 0.184, "highest_NQR_line_MHz": 0.142}, "H13": {"Vzz_1e21_V_per_m2": 2.68, "asymmetry": 0.08, "isotope": "2H", "quadrupole_coupling_size_MHz": 0.185, "highest_NQR_line_MHz": 0.143}, "H14": {"Vzz_1e21_V_per_m2": 2.87, "asymmetry": 0.11, "isotope": "2H", "quadrupole_coupling_size_MHz": 0.199, "highest_NQR_line_MHz": 0.154}, "H15": {"Vzz_1e21_V_per_m2": 2.66, "asymmetry": 0.05, "isotope": "2H", "quadrupole_coupling_size_MHz": 0.184, "highest_NQR_line_MHz": 0.14}, "O1": {"Vzz_1e21_V_per_m2": 14.9, "asymmetry": 0.11, "isotope": "17O", "quadrupole_coupling_size_MHz": 9.25, "highest_NQR_line_MHz": 2.77}, "O2": {"Vzz_1e21_V_per_m2": 14.0, "asymmetry": 0.77, "isotope": "17O", "quadrupole_coupling_size_MHz": 8.66, "highest_NQR_line_MHz": 2.38}, "O3": {"Vzz_1e21_V_per_m2": -11.1, "asymmetry": 0.78, "isotope": "17O", "quadrupole_coupling_size_MHz": 6.87, "highest_NQR_line_MHz": 1.88}, "O4": {"Vzz_1e21_V_per_m2": -13.7, "asymmetry": 0.79, "isotope": "17O", "quadrupole_coupling_size_MHz": 8.48, "highest_NQR_line_MHz": 2.32}, "O5": {"Vzz_1e21_V_per_m2": 15.4, "asymmetry": 0.62, "isotope": "17O", "quadrupole_coupling_size_MHz": 9.53, "highest_NQR_line_MHz": 2.69}, "O6": {"Vzz_1e21_V_per_m2": 17.4, "asymmetry": 0.62, "isotope": "17O", "quadrupole_coupling_size_MHz": 10.8, "highest_NQR_line_MHz": 3.03}, "O7": {"Vzz_1e21_V_per_m2": -15.9, "asymmetry": 0.98, "isotope": "17O", "quadrupole_coupling_size_MHz": 9.84, "highest_NQR_line_MHz": 2.61}, "Cl": {"Vzz_1e21_V_per_m2": 33.3, "asymmetry": 0.05, "Vzz_axis": "towards a neighbouring C", "isotope": "35Cl", "quadrupole_coupling_size_MHz": 65.8, "highest_NQR_line_MHz": 32.9}}}, "structure": {"cell": {"a": 4.926, "b": 5.506, "c": 12.62, "alpha": 98.57, "beta": 94, "gamma": 106.58}, "sites": [["C", "1a", 0, 0, 0], ["C", "1a", -0.0003, 0.2145, 0.451], ["C", "1a", 0.135, 1.0006, 0.2877], ["C", "1a", 0.5844, 0.7239, 0.5903], ["C", "1a", 0.7021, 0.4561, 0.3232], ["C", "1a", 0.7127, 0.4982, 0.4363], ["C", "1a", 0.84, 0.2351, 0.1598], ["C", "1a", 0.8415, 0.2904, 0.2742], ["C", "1a", 0.8589, 0.3777, 0.5001], ["C", "1a", 0.8821, 0.7113, 0.9592], ["C", "1a", 0.9005, 0.6452, 0.8396], ["C", "1a", 0.9814, 0.0769, 0.1164], ["C", "1a", 0.9917, 0.1693, 0.3381], ["H", "1a", -0.0093, 0.6069, 1.0053], ["H", "1a", 0.1215, 0.7295, 0.8253], ["H", "1a", 0.1121, 0.2504, 0.7667], ["H", "1a", 0.2247, 0.0561, 0.9854], ["H", "1a", 0.2279, -0.0066, 0.4603], ["H", "1a", 0.2172, 0.1596, 0.6595], ["H", "1a", 0.4663, 0.6803, 0.2999], ["H", "1a", 0.4658, 0.8621, 0.6058], ["H", "1a", 0.4853, 0.5527, 0.6241], ["H", "1a", 0.6138, 0.3087, 0.7839], ["H", "1a", 0.7221, 0.3192, 0.108], ["H", "1a", 0.7674, 0.7357, 0.7959], ["H", "1a", 0.8052, 0.8111, 0.6269], ["H", "1a", 0.8642, 0.409, 0.5871], ["H", "1a", 0.8905, 0.1033, 0.9531], ["O", "1a", 0.1296, 0.9619, 0.1792], ["O", "1a", 0.1467, 0.1015, 0.5125], ["O", "1a", 0.2687, 0.885, 0.3378], ["O", "1a", 0.2606, 0.1836, 0.7375], ["O", "1a", 0.5671, 0.5725, 0.2598], ["O", "1a", 0.5722, 0.662, 0.4764], ["O", "1a", 0.8235, 0.3773, 0.8008], ["Cl", "1a", 0.5121, 0.5955, 0.983]], "relaxed_in": "r²SCAN+rVV10", "starting_structure": "a measured one from the Crystallography Open Database"}, "ground_state": {"method": "r²SCAN+rVV10", "program": "dft", "energy_above_hull_meV_per_atom": 212, "magnetic_order": "none"}, "notes_on_the_results": {"notes": ["By Löwdin's projections, Cl's p orbital along the axis of Vzz holds 1.32 electrons, and the two across it 1.96 each on average. These counts move charge from anions to cations, so they compare only between sites with like neighbours, and to about 0.03 electron. In our tests such counts followed large changes of a gradient, but not always those of about 10%.", "Where the asymmetry is near 1, Vzz's sign and axis say little.", "The remaining notes are on the crystal's structure and ground state.", "Its volume ends 5% smaller than in the measured structure from which it began. The calculation leaves out thermal and zero-point expansion."]}, "run_times": {"this_property": ["r²SCAN+rVV10 single point with electric field gradients (36 atoms, 140 k-points): 25 s on 16 vCPUs (AMD EPYC).", "r²SCAN+rVV10 single point (36 atoms, 140 k-points): 36 s on 16 vCPUs (AMD EPYC).", "Together these used 16 vCPU-minutes."]}}